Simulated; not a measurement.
{"formula": "CrRh4ZnGa2", "space_group": "P4/mmm", "property": "altermagnetism and spin splitting", "method": {"name": "r²SCAN", "program": "dft", "known_error": "Its classing of a given order agreed with a second analysis for all 137 antiferromagnets in our tests, so it is as sure as the calculated order and structure."}, "notes": ["In the calculated order, spins are opposed in half of the Cr–Cr pairs at 4.23 Å and in all at 5.99 Å. The real crystal's pattern can be another.", "The remaining notes are on the crystal's structure and ground state.", "r²SCAN can give a metal moments that are too large, or that the real one lacks, and can choose the wrong order."], "structure": {"cell": {"a": 4.234, "c": 6.001}, "sites": [["Cr", "1a", 0, 0, 0], ["Rh", "4i", 0, 0.5, 0.2496], ["Zn", "1d", 0.5, 0.5, 0.5], ["Ga", "1b", 0, 0, 0.5], ["Ga", "1c", 0.5, 0.5, 0]], "relaxed_in": "r²SCAN", "starting_structure": "a calculated one from the Open Quantum Materials Database"}, "values": {"is_altermagnet": false, "largest_spin_moment_within_a_sphere_μB": 2.78}, "ground_state": {"method": "r²SCAN", "program": "dft", "energy_above_hull_meV_per_atom": 0, "magnetic_order": "antiferromagnetic"}, "notes_on_the_results": {"notes": ["It isn't an altermagnet, since a translation takes one spin's atoms to the other's, which makes the two spins' bands the same at every k-point. None of the orders that were searched is one."]}}